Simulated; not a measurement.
{"formula": "GaV4S8", "space_group": "F-43m", "property": "relaxed structure and ground state", "method": {"name": "vdW-DF3-opt2", "program": "VASP 6.6.1", "in_general": "The crystal is relaxed with density functional theory in VASP, a plane-wave PAW code, using vdW-DF3-opt2, a nonlocal van der Waals functional, with spin. DFT starts from a learned potential's guess (PET-MAD or PET-OMat) where that lies near the starting structure, and from the starting structure too where the guess goes far. A few collinear magnetic orders are tried wherever a moment survives, and the relaxation keeps the starting symmetry unless such an order lowers it. All this is at 0 K, for perfectly ordered crystals, without zero-point energy, spin–orbit coupling or a Hubbard U. VASP gives the energies, forces and stresses, and our own optimiser moves the atoms and the cell, with the stress corrected for the finite cutoff.", "caveats": ["This functional's exchange is a GGA's, which makes a magnetic insulator's gap far too narrow, or closes it. In our test rev-vdW-DF2 gave NiCl₂ 1.0 eV, where HSE06 gave 4.2.", "The ground state's runs didn't search the filling of the open d or f shell, so a state of lower energy, perhaps with a gap, may have been missed."]}, "notes": ["This functional's exchange is a GGA's, which makes a magnetic insulator's gap far too narrow, or closes it. In our test rev-vdW-DF2 gave NiCl₂ 1.0 eV, where HSE06 gave 4.2."], "caution": "Some of these results are doubtful; see the notes after them.", "values": {"volume_Å3_per_atom": 16.91, "density_g_per_cm3": 4.0, "formation_energy_eV_per_atom": -1.023, "band_gap_eV": 0.0, "magnetic_order": "ferromagnetic", "net_spin_moment_μB_per_formula_unit": 0.73, "largest_atomic_spin_moment_μB": 0.16}, "structure": {"cell": {"a": 9.581}, "sites": [["Ga", "4a", 0, 0, 0], ["V", "16e", 0.3961, 0.3961, 0.3961], ["S", "16e", 0.1373, 0.1373, 0.1373], ["S", "16e", 0.6303, 0.6303, 0.6303]], "relaxed_in": "vdW-DF3-opt2", "starting_structure": "a measured one from the Crystallography Open Database", "before_relaxation": {"space_group": "F-43m", "cell": {"a": 9.661}, "sites": [["Ga", "4a", 0, 0, 0], ["V", "16e", 0.394, 0.394, 0.394], ["S", "16e", 0.1358, 0.1358, 0.1358], ["S", "16e", 0.6293, 0.6293, 0.6293]]}}, "measured": ["Measured at an unlisted temperature: a = 9.661 Å (Pocha et al., Chemistry of Materials 12, 2882, 2000; COD 4002263). The relaxed volume is 2.5% smaller. In the measured cell, the relaxed fractional coordinates put every atom within 0.04 Å of its measured place."], "notes_on_the_results": {"notes": ["Relaxed GaV₄S₈: space group F-43m, 13 atoms in the primitive cell, 16.91 Å³ per atom, 4.00 g/cm³", "Neighbours: Ga has 4 S at 2.28 Å [GaS₄ tetrahedron]. V has 6 S (3 at 2.27 and 3 at 2.52 Å) and 3 V at 2.82 Å [VS₆ octahedron, uneven bonds, angles 75 to 102°]. S1 has 1 Ga at 2.28 Å and 3 V at 2.52 Å. S2 has 3 V at 2.27 Å.", "Formation energy: −1.023 eV per atom, from α-Ga (space group Cmce), bcc V (space group Im-3m) and orthorhombic S₈ (space group Fddd).", "Magnetism: undecided, since the lowest states are too close to rank with confidence. One has opposed spins and no net moment, and the results here are for another, which is ferromagnetic, with a net moment of 0.73 μB per formula unit (μ₀M = 0.039 T). The moments within atomic spheres, whose radii are about 0.4 of each atom's shortest bond and so grow with it, are V 0.16 μB. DFT often gives a metal weak moments that the real one lacks, so these may not be real.", "This is the lowest state found from 14 collinear starts. On the structure relaxed from parallel spins, rougher runs with fewer k-points give the states these energies in meV per V, by the share of V–V pairs that are opposed: parallel, 0; no moments, +1.7; 2/3 at 3.96 Å (1.0 μB on V), +40. With each relaxed and with the full k-points, the best other state lies 0.8 meV per V higher.", "Band gap (vdW-DF3-opt2): none, so it is a metal. The density of states at the Fermi level, averaged over about 0.1 eV, is 0.65 per eV per atom. Its spin polarisation is 50%, in favour of the majority spin. It isn't a half-metal: the minority spin has a gap of 0.16 eV, but the Fermi level lies 0.08 eV above it."]}, "run_times": {"this_calculation": ["VASP, vdW-DF3-opt2 single point, 18 runs (13 atoms): from 41 s to 6.9 min (both of those: 4×4×4 k-mesh, spin-polarised, light settings) on 16 vCPUs, summing to 40 min.", "VASP, vdW-DF3-opt2 single point, 4 runs (26 atoms, spin-polarised): from 2.7 min to 8.0 min (both of those: 64 k-points, light settings) on 32 vCPUs (Intel Xeon), summing to 21 min.", "The learned potential PET-OMat, finite-difference Hessian to precondition DFT's relaxation, 6 runs: from 11 s (13 atoms) to 15 s (26 atoms) on 4 vCPUs (AMD EPYC), summing to 80 s.", "VASP, vdW-DF3-opt2 relaxation, 4 runs (13 atoms, 5×5×5 k-mesh, spin-polarised, 4 steps): 3.6 to 10 min each on 16 vCPUs, summing to 28 min.", "VASP, vdW-DF3-opt2 relaxation, 2 runs (26 atoms, 64 k-points, spin-polarised, 3 steps): 9.7 to 10 min each on 32 vCPUs (Intel Xeon).", "VASP, vdW-DF3-opt2 single point with band energies (13 atoms, 6×6×6 k-mesh, bands at 32 k-points, spin-polarised): 3.5 min on 16 vCPUs (AMD EPYC).", "Together these used 41 vCPU-hours."]}}